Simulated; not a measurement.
{"formula": "TiMnCu4Zn2", "space_group": "P4/mmm", "property": "relaxed structure and formation energy", "method": {"name": "r²SCAN", "program": "dft", "known_error": "On magnetic metals in our tests, it missed measured formation enthalpies by 0.08 eV per atom and volumes by 2% on average. Its competing phases and elements may have used any of our builds. Put on one zero, their energies agreed within 0.13 meV per atom in nine of ten, but about one magnetic run in fifty ended in another state."}, "notes": ["A learned potential took the relaxation's first steps, and DFT finished it. No distortion of lower symmetry was looked for, except any that an order of spins or orbitals brings, so the crystal may be unstable against one.", "The hull is built from a list of measured and predicted phases of these elements, in the same method. Most of those were relaxed by a learned potential and then loosely by DFT, which in a few left the potential's cell as it was.", "In our tests the cohesive energies of 22 transition metals missed by 0.4 eV per atom on average, and a compound carries its elements' errors in proportion.", "The states at the Fermi level are averaged over about 0.1 eV.", "A label such as Zn1 counts that element's sites, in the structure's order.", "Our list of phases has no other structure of this formula, so none was compared.", "r²SCAN can give a metal moments that are too large, or that the real one lacks, and can choose the wrong order."], "values": {"formation_energy_eV_per_atom": -0.11, "energy_above_hull_meV_per_atom": 38, "cohesive_energy_eV_per_atom": 3.41, "band_gap_eV": 0.0, "states_at_fermi_level_per_eV_per_atom": 0.49, "unenhanced_sommerfeld_coefficient_mJ_per_K2_per_mol_of_atoms": 1.16, "density_g_per_cm3": 7.81, "volume_Å3_per_atom": 12.97, "magnetic_order": "antiferromagnetic", "kind_of_order_is_decided_in_this_method": true, "net_moment_μB_per_formula_unit": 0.0, "dimensions_of_bonding": 3, "is_polar": false, "nearest_neighbours_Å": {"Cu–Zn": 2.56, "Mn–Cu": 2.56, "Ti–Cu": 2.56}, "neighbours": {"Ti": "8 Cu at 2.56 Å and 6 Zn (2 at 2.89 and 4 at 2.99 Å)", "Mn": "8 Cu at 2.56 Å and 6 Zn (2 at 2.89 and 4 at 2.99 Å)", "Cu": "2 Ti at 2.56 Å, 4 Zn at 2.56 Å, 2 Mn at 2.56 Å and 6 Cu (1 at 2.89, 1 at 2.90 and 4 at 2.99 Å)", "Zn1": "8 Cu at 2.56 Å, 2 Ti at 2.89 Å and 4 Mn at 2.99 Å", "Zn2": "8 Cu at 2.56 Å, 2 Mn at 2.89 Å and 4 Ti at 2.99 Å"}, "lowest_mixture_of_other_formulas": [{"formula": "Cu3Zn", "space_group": "Pm-3m", "share_of_atoms": 0.35, "formation_energy_eV_per_atom": -0.076, "structure_is_by_analogy": true}, {"formula": "TiCu2Zn", "space_group": "Fm-3m", "share_of_atoms": 0.35, "formation_energy_eV_per_atom": -0.19, "structure_is_from": "the Materials Project"}, {"formula": "Mn2Cu", "space_group": "I4/mmm", "share_of_atoms": 0.188, "formation_energy_eV_per_atom": -0.118, "structure_is_from": "our own calculations"}, {"formula": "TiZn2", "space_group": "P6_3/mmc", "share_of_atoms": 0.113, "formation_energy_eV_per_atom": -0.29, "structure_is_from": "the Materials Project"}], "energy_above_that_mixture_meV_per_atom": 38}, "structure": {"cell": {"a": 4.233, "c": 5.789}, "sites": [["Ti", "1a", 0, 0, 0], ["Mn", "1d", 0.5, 0.5, 0.5], ["Cu", "4i", 0, 0.5, 0.2499], ["Zn", "1b", 0, 0, 0.5], ["Zn", "1c", 0.5, 0.5, 0]], "relaxed_in": "r²SCAN", "before_relaxation": {"source": "a calculated one from the Open Quantum Materials Database", "space_group": "P4/mmm", "cell": {"a": 4.203, "c": 5.883}, "sites": [["Ti", "1a", 0, 0, 0], ["Mn", "1d", 0.5, 0.5, 0.5], ["Cu", "4i", 0, 0.5, 0.2542], ["Zn", "1b", 0, 0, 0.5], ["Zn", "1c", 0.5, 0.5, 0]]}}, "notes_on_the_results": {"notes": ["The formation energy is relative to ω-Ti (lower in r²SCAN than its usual form), antiferromagnetic δ-Mn (lower in r²SCAN than its usual form), fcc Cu and hcp Zn."]}, "run_times": {"relaxation_and_ground_state": ["The learned potential PET-OMat, first guess at the structure, which DFT may not use (8 atoms): 9 s on 4 vCPUs (AMD EPYC).", "r²SCAN single point, 5 runs (8 atoms, spin-polarised): from 9 s (96 k-points) to 31 s (864 k-points) on 4 vCPUs (Intel Xeon), summing to 1.7 min.", "r²SCAN single point, 6 runs (16 atoms, spin-polarised): from 9 s (245 k-points, light settings) to 18 s (256 k-points, light settings) on 16 vCPUs, summing to 85 s.", "r²SCAN relaxation, 3 runs (spin-polarised): from 12 s (8 atoms, 392 k-points, 4 steps) to 30 s (16 atoms, 196 k-points, 5 steps) on 16 vCPUs, summing to 58 s.", "r²SCAN single point with band energies (16 atoms, 432 k-points, bands at 121 k-points, spin-polarised): 1.8 min on 16 vCPUs (Intel Xeon).", "Together these used 73 vCPU-minutes."]}}